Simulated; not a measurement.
{"formula": "CdBeS2", "space_group": "Pmc2_1", "property": "large polarons", "method": {"name": "r²SCAN, by Fröhlich's model and Feynman's solution of it, from the band masses, the Born charges and the vibrations at Γ", "program": "dft", "known_error": "In our tests on six simple semiconductors and halides, the electrons' coupling lay within 20% of the value that follows from measurements in five (listed by Devreese, arXiv:cond-mat/0004497) and was half of it in CuCl (whose measured phonon we took from memory), and holes, edges of d or f bands and compounds of Pb, Bi or Po weren't tested."}, "notes": ["Masses are in electron masses, at the polar phonons' energy from each band edge, and α is the Fröhlich coupling. The model leaves out short-range forces, which can trap a carrier whatever its α.", "The remaining notes are on the crystal's structure and ground state.", "The gap in r²SCAN is typically 20 to 30% too narrow, by our tests."], "values": {"electron_frohlich_coupling": 0.684, "electron_polaron_binding_meV": 31, "electron_polaron_mass_m_e": 0.3, "hole_frohlich_coupling": 1.25, "hole_polaron_binding_meV": 58, "hole_polaron_mass_m_e": 0.97, "mean_longitudinal_polar_phonon_meV": 45}, "structure": {"cell": {"a": 3.695, "b": 6.698, "c": 6.224}, "sites": [["Cd", "2a", 0, 0.1755, 0], ["Be", "2b", 0.5, 0.3453, 0.4942], ["S", "2a", 0, 0.193, 0.4058], ["S", "2b", 0.5, 0.3787, 0.8335]], "relaxed_in": "r²SCAN", "starting_structure": "a calculated one from the Alexandria database"}, "ground_state": {"method": "r²SCAN", "program": "dft", "energy_above_hull_meV_per_atom": 63, "magnetic_order": "none"}, "notes_on_the_results": {"notes": ["ε∞ is 5.31 and ε₀ is 8.77, and 1/ε∞ − 1/ε₀, as a mean over directions, is 0.0743. The longitudinal polar modes that screen most lie between 21 and 74 meV. One mean stands for them only roughly.", "Electrons, at Γ: the conductivity mass is 0.26, and α uses ⟨√m⟩² = 0.26. Summed over the polar modes, α is 0.68, and with a mean phonon of 45 meV the length √(ħ/2mω) is 17.8 Å. The polaron is bound by 31.4 meV, and its mass is 0.30.", "Holes, at Γ: the conductivity mass is 0.68, and α uses ⟨√m⟩² = 0.93. Summed over the polar modes, α is 1.25, and with a mean phonon of 45 meV the length √(ħ/2mω) is 9.5 Å. The polaron is bound by 57.8 meV, and its mass is 0.97. With the band's anisotropy, the coupling is taken to add to the polaron's mass as α = 1.87 would in a round band. By direction and band, the masses run from about 0.26 to 2.2 or more, so one mass stands for them only roughly."]}, "run_times": {"this_property": ["r²SCAN DFPT Γ-point phonons, permittivity and Born charges with their ground state (8 atoms, 90 k-points, further k-points of its own for the field's response): 23 s on 16 vCPUs (Intel Xeon).", "r²SCAN single point with band energies (8 atoms, 60 k-points, bands at 56 k-points): 8 s on 4 vCPUs (AMD EPYC).", "Together these used 6.7 vCPU-minutes."]}}